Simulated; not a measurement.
{"formula": "Y2SiO5", "space_group": "C2/c", "property": "a calculation that gave no result", "of": {"calculation": "a search for hops in a learned potential", "settings": {"ion": "Y", "by": "interstitial"}}, "method": {"name": "a search for hops in a learned potential, for the crystal as relaxed in r²SCAN", "program": "UPET 0.3.1, and the DFT code"}, "notes": ["The remaining notes are on the crystal's structure and ground state.", "The gap in r²SCAN is typically 20 to 30% too narrow, by our tests."], "structure": {"cell": {"a": 14.431, "b": 6.739, "c": 10.426, "beta": 122.2}, "sites": [["Y", "8f", 0.0367, 0.2446, 0.4653], ["Y", "8f", 0.1416, 0.1234, 0.8352], ["Si", "8f", 0.1814, 0.4094, 0.3075], ["O", "8f", 0.0178, 0.0954, 0.8974], ["O", "8f", 0.0898, 0.4978, 0.1415], ["O", "8f", 0.1191, 0.2133, 0.3206], ["O", "8f", 0.2036, 0.1466, 0.6751], ["O", "8f", 0.2005, 0.4319, 0.9371]], "relaxed_in": "r²SCAN", "starting_structure": "a measured one from the Crystallography Open Database"}, "ground_state": {"method": "r²SCAN", "program": "dft", "energy_above_hull_meV_per_atom": 0, "magnetic_order": "none"}, "notes_on_the_results": {"notes": ["No barrier is given for interstitial Y, since the search in the learned potential failed to reach the saddle of a hop that may decide the barrier, and a second search, in PET-OMat, gave no sound path either. So DFT had no sound path to calculate. The search ran in the learned potential PET-MAD, in a supercell of 96 atoms that repeats every 10.4 Å, with the crystal's lattice held. The interstitial and its saddles were then relaxed again in a cell of 192 atoms (13.5 Å), whose energies are given. The potential has no notion of charge. The interstitial can rest in several forms. Form A is spread out, with 3 Y atoms off their sites in place of 2, whose sites span 3.48 Å. Form B, which is 0.02 eV higher, is a pair of Y atoms 3.24 Å apart that share one Y2 site. Form C, which is 0.29 eV higher, is at (0.00, 0.61, 0.25), with 6 O at 2.21 to 2.38 Å and 2 Si at 2.80 Å. Form D, which is 0.46 eV higher, is at (0.16, 0.21, 0.10), with 6 O at 2.10 to 2.38 Å and 2 Si at 2.65 to 2.87 Å. Form E, which is 0.66 eV higher, is a pair of Y atoms 3.19 Å apart that share one Y2 site. Form F, which is 0.91 eV higher, is at (0.11, 0.58, 0.48), with 5 O at 2.13 to 2.34 Å, 1 more O at 2.51 Å and 2 Si at 2.91 Å. Form G is 1.17 eV higher. Energies are counted from the interstitial's lowest form. The interstitial's lowest hops are one from form D to form E, of 1.11 Å, with its saddle at 0.42 eV in the smaller cell; one from form B to form C, of 1.09 Å in the ab plane, at 0.44 eV; one from form A to form C, in which 2 atoms move together, by 1.11 and 1.08 Å, at 0.45 eV; one from form B to form G, in which 2 atoms move together, by 2.19 and 1.25 Å, at 0.74 eV in the smaller cell; one from form D to form F, of 1.76 Å, at 1.07 eV (0.75 in the smaller cell). A saddle that is given only for the smaller cell couldn't be followed into the larger. Of 77 candidate hops, 22 were followed to a saddle, and 7 of those proved to be several hops in a row. As the potential relaxes them, without DFT, the hops that it followed to a saddle cross the crystal along [101] at 1.24 eV, which is at best an upper limit. That figure doesn't count as a value. Halfway along, and roughly relaxed by the potential in the smaller cell, 2 hops whose saddles weren't reached lie at 0.54 eV and 0.59 eV. The search broke down there, so that is no result. Their bands had their highest images at 4.57 eV and 0.68 eV when given up, which is no result either. The search was then repeated with PET-OMat as the potential. As the potential relaxes them, without DFT, the hops that it followed to a saddle cross the crystal along c at 1.00 eV, which is at best an upper limit. That figure doesn't count as a value. Halfway along, and roughly relaxed by the potential in the smaller cell, 2 hops whose saddles weren't reached lie at 0.17 eV (though its saddle is probably over 0.22) and 0.37 eV. The search broke down there, so that is no result. Their bands had their highest images at 13.63 eV and 5.21 eV when given up, which is no result either. Every barrier, place, length and energy here, but the perfect crystal's, comes from structures that the learned potential relaxed and DFT didn't. Fixed settings of the search for hops, unless a run says otherwise: BFGS relaxes the defect's forms to 0.015 eV/Å or for 150 steps, whichever comes first. A band starts with 5 to 9 images between its ends, and has springs of 1 eV/Å² and the improved tangent. FIRE moves it to 0.3 eV/Å or for 25 steps, and then, with its top image climbing and looser limits for the others, to 0.04 eV/Å or for 80 steps. A band that passes a resting place is split there. A top image that hasn't settled is then moved on its own, by BFGS. A hop is given up if its ends relax to other places, if over 0.12 eV/Å is left on its top image, or if an atom jumps over 2.2 Å between images. In a larger cell BFGS relaxes each form and saddle to 0.01 eV/Å or for 110 steps, with a saddle kept from moving along its band. Any band still running 120 minutes into the search is stopped, and so is any relaxation at 180 minutes. Within one search, any second potential only recalculates the energies, with no atom moved, and its figures aren't given here."]}, "run_times": {"this_calculation": ["The learned potential PET-MAD, relaxations and nudged elastic bands for an interstitial's hops (97 atoms, at least 22 paths, minima and saddles relaxed again with 193 atoms): 2.2 h on 16 vCPUs (AMD EPYC).", "The learned potential PET-OMat, relaxations and nudged elastic bands for an interstitial's hops (97 atoms, at least 20 paths, minima and saddles relaxed again with 193 atoms): 2.1 h on 16 vCPUs (AMD EPYC).", "Together these used 68 vCPU-hours."]}}